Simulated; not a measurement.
{"formula": "Zn2SiO4", "space_group": "Pnma", "property": "core-level binding energy in X-ray photoemission", "of": {"line": "Zn 2p3/2"}, "method": {"name": "HSE06 without the valence electrons' spin–orbit coupling, with a core electron taken out of one atom in a supercell of 56 atoms, and the valence electrons relaxed (ΔSCF)", "program": "dft", "known_error": "In our tests without moments, this calculation in HSE06 put 15 measured lines of elements past Ti too low by 0.4 to 2.8 eV, so only differences between one element's crystals should be set against measurements."}, "notes": ["The hole leaves the supercell charged. The DFT code adds 0.76 eV for its periodic images, with the electrons' permittivity of 3.0 that it gives in r²SCAN.", "Counted from the valence band's top, an energy tells as much of that top as of the atom's charge, and a spectrum that is counted from the Fermi level would lie higher.", "The energies are the calculation's own, with no measured line to set their scale. In the supercell, the DFT code's search for a lower state of the electrons was off. Satellites, vibrations and surfaces are left out.", "The remaining notes are on the crystal's structure and ground state.", "The measured crystal that matches it was made under high pressure, and may be only metastable at normal pressure.", "A real form can lie above another if it is made at high pressure or temperature. DFT can also misrank two forms, as r²SCAN puts rutile above anatase, and hcp Co above bcc.", "The gap in r²SCAN is typically 20 to 30% too narrow, by our tests."], "caution": "The crystal's structure or ground state is in some doubt; see the notes after the results.", "values": {"binding_energy_from_the_valence_band_top_eV": 1016.44, "counted_from": "the valence band's top"}, "structure": {"cell": {"a": 10.279, "b": 6.657, "c": 5.064}, "sites": [["Zn", "8d", 0.156, 0.0004, 0.1755], ["Si", "4c", 0.4079, 0.25, 0.1767], ["O", "4c", 0.0606, 0.25, 0.2383], ["O", "4c", 0.3878, 0.25, 0.8567], ["O", "8d", 0.1629, 0.5497, 0.795]], "relaxed_in": "r²SCAN", "starting_structure": "a measured one from the Crystallography Open Database"}, "ground_state": {"method": "r²SCAN", "program": "dft", "energy_above_hull_meV_per_atom": 14, "magnetic_order": "none"}, "notes_on_the_results": {"notes": ["The same calculation in plain r²SCAN gives 1022.59 eV. Part of that difference is the core's own, and alike in all of the element's crystals.", "The remaining notes are on the crystal's structure and ground state.", "The crystal lies 14 meV per atom above another structure of this formula, a measured one (COD 9007627) in space group R-3."]}, "run_times": {"this_property": ["HSE06 single point (28 atoms, 16 k-points): 22 s on 16 vCPUs (AMD EPYC).", "r²SCAN DFPT permittivity and Born charges with their ground state (28 atoms, 36 k-points, further k-points of its own for the field's response): 27 s on 16 vCPUs (AMD EPYC).", "pydefect, image-charge correction: 2 s on 4 vCPUs (AMD EPYC).", "HSE06 ΔSCF core-level binding energy from a ground state and a spin-polarised core-hole run (56 atoms, 8 k-points): 21 min on 16 vCPUs (AMD EPYC).", "r²SCAN single point (28 atoms, 16 k-points): 9 s on 4 vCPUs (AMD EPYC).", "r²SCAN ΔSCF core-level binding energy from a ground state and a spin-polarised core-hole run (56 atoms, 8 k-points): 48 s on 16 vCPUs (AMD EPYC).", "Together these used 6.0 vCPU-hours."]}}